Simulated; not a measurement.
{"formula": "La2Ta3O8S2", "space_group": "Pnnm", "property": "lattice thermal conductivity", "of": {"temperature_K": 300}, "method": {"name": "the phonons' Boltzmann equation with three-phonon, four-phonon and isotope scattering, and wave-like tunnelling between branches, on forces from r²SCAN", "program": "The DFT code, phono3py 4.13 and FourPhonon 1.3, with our own scripts for the force constants", "known_error": "In our test of r²SCAN near 300 K on 44 crystals that are bonded in three dimensions, it lay typically 13% above single crystals' measured values and 50% above polycrystals', and one in ten was off by a factor of 2."}, "notes": ["The crystal is taken as perfectly ordered, and any mixing of its elements on one kind of site, as in a solid solution, would usually lower the conductivity, and greatly if their masses differ widely.", "The conductivity is a mean over directions, for the perfect lattice as it is at 0 K, whether or not that survives to this temperature.", "The force constants were fitted to the forces in 36 randomly displaced supercells, with Born charges found by perturbation theory with r²SCAN.", "The strongest bonds set the cubic forces' share, which says little of a loosely held atom.", "The carriers' medians are weighted by the heat that each mode carries, and that of the free path needn't be the product of the other two. These medians follow whichever modes still carry the heat, so more scattering can raise them.", "Branches are counted from the lowest at each wavevector.", "The phonons' mesh has 75 wavevectors, and a listed mode's share of the heat is that of all its equivalent wavevectors together. The modes nearest Γ also stand for the longer waves that the mesh misses, so their shares, and those of the lowest frequencies, depend on the mesh.", "Tunnelling between branches is in the conductivity, and is left out of the shares of the heat and of the medians.", "An element's sites are numbered in the order in which the structure lists them.", "Wavevectors q are in the reciprocal axes of the conventional cell.", "The values leave out spin–orbit coupling.", "The remaining notes are on the crystal's structure and ground state.", "The gap in r²SCAN is typically 20 to 30% too narrow, by our tests."], "structure": {"cell": {"a": 9.893, "b": 11.83, "c": 7.657}, "sites": [["La", "4g", 0.2055, 0.3353, 0], ["La", "4g", 0.2713, 0.8449, 0], ["Ta", "4e", 0, 0, 0.287], ["Ta", "8h", 0.1365, 0.5809, 0.2502], ["O", "4g", 0.1332, 0.554, 0], ["O", "4g", 0.3493, 0.0498, 0], ["O", "8h", 0.0558, 0.3976, 0.2559], ["O", "8h", 0.1969, 0.9756, 0.2656], ["O", "8h", 0.2129, 0.7226, 0.25], ["S", "4g", 0.0195, 0.1327, 0], ["S", "4g", 0.4822, 0.6536, 0]], "relaxed_in": "r²SCAN", "starting_structure": "a calculated one from the Materials Project"}, "values": {"conductivity_W_per_m_K": 4.4, "conductivity_by_axis_W_per_m_K": {"a": 4.5, "b": 3.1, "c": 5.7}, "isotopically_pure_conductivity_W_per_m_K": 4.5, "conductivity_in_100_nm_grains_W_per_m_K": 3.0, "conductivity_by_axis_within_one_100_nm_grain_W_per_m_K": {"a": 2.7, "b": 1.9, "c": 4.3}, "frequency_below_which_heat_is_carried_in_100_nm_grains_cm-1": {"50%": 60, "90%": 270}, "percent_of_heat_by_the_lowest_three_branches_in_100_nm_grains": 48, "lattice_thermal_diffusivity_mm2_per_s": 2.0, "isochoric_heat_capacity_MJ_per_m3_K": 2.23, "heat_carriers": {"median_free_path_nm": 52, "median_speed_km_per_s": 2.6, "median_lifetime_ps": 17, "percent_of_heat_capacity_that_carries_half_the_heat": 0.53}, "frequency_below_which_heat_is_carried_cm-1": {"50%": 47, "90%": 159}, "percent_of_heat_by_frequency_cm-1": {"0 to 50": 52, "50 to 100": 27, "100 to 150": 10, "150 to 200": 3, "200 to 250": 1, "250 to 300": 1, "300 to 350": 1, "over 350": 5}, "percent_of_heat_by_branch": {"1": 24, "2": 25, "3": 16, "4": 2, "5": 5, "6": 1, "7 to 180": 27}, "modes_that_carry_the_most_heat": [{"branch": 3, "at": "q = (1/5, 0, 0)", "equivalent_wavevectors": 2, "frequency_cm-1": 40, "speed_km_per_s": 5.6, "lifetime_ps": 37, "percent_of_heat": 5.0}, {"branch": 2, "at": "q = (1/5, 0, 0)", "equivalent_wavevectors": 2, "frequency_cm-1": 21, "speed_km_per_s": 3.0, "lifetime_ps": 130, "percent_of_heat": 4.8}, {"branch": 3, "at": "q = (0, 1/3, 0)", "equivalent_wavevectors": 2, "frequency_cm-1": 44, "speed_km_per_s": 4.3, "lifetime_ps": 30, "percent_of_heat": 4.0}, {"branch": 1, "at": "q = (0, 0, 1/5)", "equivalent_wavevectors": 2, "frequency_cm-1": 26, "speed_km_per_s": 2.8, "lifetime_ps": 70, "percent_of_heat": 3.5}, {"branch": 5, "at": "q = (1/5, 1/3, 0)", "equivalent_wavevectors": 4, "frequency_cm-1": 57, "speed_km_per_s": 4.3, "lifetime_ps": 17, "percent_of_heat": 3.4}, {"branch": 2, "at": "q = (1/5, 1/3, 0)", "equivalent_wavevectors": 4, "frequency_cm-1": 35, "speed_km_per_s": 2.7, "lifetime_ps": 39, "percent_of_heat": 3.1}, {"branch": 2, "at": "q = (0, 1/3, 0)", "equivalent_wavevectors": 2, "frequency_cm-1": 28, "speed_km_per_s": 2.8, "lifetime_ps": 51, "percent_of_heat": 2.9}, {"branch": 1, "at": "q = (1/5, 0, 1/5)", "equivalent_wavevectors": 4, "frequency_cm-1": 32, "speed_km_per_s": 2.9, "lifetime_ps": 31, "percent_of_heat": 2.6}], "heat_capacity_weighted_anharmonic_linewidth_percent_of_frequency": 2.0, "cubic_forces_at_classical_thermal_displacements_percent_of_harmonic": 15, "four_phonon_percent_of_heat_carrying_phonons_scattering": 4, "tunnelling_percent_of_conductivity": 13}, "ground_state": {"method": "r²SCAN", "program": "dft", "energy_above_hull_meV_per_atom": 0, "magnetic_order": "none"}, "notes_on_the_results": {"notes": ["The conductivity would be 3% higher without four-phonon scattering, and unchanged in the relaxation-time approximation.", "Our own correction for the longest sound waves, which phono3py's mesh samples poorly, gives 17% of the conductivity.", "The grains' walls are taken to scatter every phonon. The conductivity in grains includes 0.58 W/(m K) of tunnelling, which was calculated again with the walls' scattering added to the modes' widths. The values by axis within one grain include tunnelling.", "Tunnelling isn't calculated again for the mean values without four-phonon scattering and with one isotope of each element, but is held at 0.58 W/(m K).", "By the fitted force constants, the lowest optical mode at Γ is 58 cm⁻¹, moving the atoms mostly along c, with 80% of its kinetic energy on Ta (66% on Ta1 and 14% on Ta2); and the lowest mode of the waves that double the cell, at q = (0, 1/2, 0), is 36 cm⁻¹, moving the atoms mostly along a, with 54% of its kinetic energy on Ta (36% on Ta2 and 17% on Ta1), 29% on La (15% on La1 and 14% on La2) and 11% on O. Under 40 cm⁻¹ the fit can be off by tens of cm⁻¹, and can hide a weak instability. A mode can be low because its atoms are heavy, so these shares needn't show which atom is held most loosely.", "A separate calculation of its harmonic spectrum, by frozen waves, found no imaginary mode at its own wavevectors."]}, "run_times": {"this_property": ["Drawing of randomly displaced supercells: 6 s on 4 vCPUs (Intel Xeon).", "r²SCAN single point, 40 runs: from 46 s (180 atoms, 4 k-points) to 4.9 min (300 atoms, 2×2×2 k-mesh) on 16 vCPUs, summing to 64 min.", "r²SCAN DFPT permittivity and Born charges with their ground state (60 atoms, 24 k-points, further k-points of its own for the field's response): 3.2 min on 16 vCPUs (AMD EPYC).", "phono3py and FourPhonon, phonon Boltzmann transport with three-phonon scattering and randomly sampled four-phonon processes, after a fit of force constants to given forces (60 atoms, 75 three-phonon q-points): 15 min on 16 vCPUs (Intel Xeon).", "Together these used 22 vCPU-hours."]}}